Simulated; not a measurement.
{"formula": "Ra2Eu(BO3)2", "space_group": "C2/m", "property": "relaxed structure and formation energy", "method": {"name": "r²SCAN", "program": "dft", "known_error": "On oxides and halides in our tests, it missed measured formation enthalpies by 0.07 eV per atom and volumes by 1% on average."}, "notes": ["DFT took every step of the relaxation. No distortion of lower symmetry was looked for, except any that an order of spins or orbitals brings, so the crystal may be unstable against one.", "The values with spin–orbit coupling rest on a further run, with no atom moved and the spins started along c. All the others leave it out.", "The hull is built from a list of measured and predicted phases of these elements, in the same method. Most of those were relaxed by a learned potential and then loosely by DFT, which in a few left the potential's cell as it was.", "A label such as O1 counts that element's sites, in the structure's order.", "Our list of phases has no other structure of this formula, so none was compared.", "Nearly all the compounds of Ra from which the hull is built are copies of like elements' compounds, so a missing competing phase is likelier than usual.", "r²SCAN can make the volume of a compound of divalent Eu 5% too small.", "Radium has no stable isotope, so this crystal is radioactive.", "r²SCAN can choose the wrong magnetic order in a metal."], "caution": "Some of these results are doubtful; see the notes after them.", "structure": {"cell": {"a": 10.032, "b": 5.581, "c": 6.982, "beta": 119.96}, "sites": [["Ra", "4i", 0.2103, 0, 0.6859], ["Eu", "2a", 0, 0, 0], ["B", "4i", 0.4403, 0, 0.2483], ["O", "4i", 0.2839, 0, 0.1738], ["O", "8j", 0.0189, 0.2852, 0.2804]], "relaxed_in": "r²SCAN", "before_relaxation": {"source": "a guess, made by putting other elements into another crystal's structure, with its cell estimated from like compounds, by learned potentials and a fit to DFT's volumes", "space_group": "C2/m", "cell": {"a": 10.106, "b": 5.629, "c": 7.071, "beta": 119.66}, "sites": [["Ra", "4i", 0.2073, 0, 0.681], ["Eu", "2a", 0, 0, 0], ["B", "4i", 0.4459, 0, 0.2544], ["O", "4i", 0.2852, 0, 0.1721], ["O", "8j", 0.0275, 0.2805, 0.2907]]}}, "values": {"formation_energy_eV_per_atom": -2.971, "energy_above_hull_meV_per_atom": 0, "cohesive_energy_eV_per_atom": 6.11, "band_gap_eV": 0.0, "states_at_fermi_level_per_eV_per_atom": null, "unenhanced_sommerfeld_coefficient_mJ_per_K2_per_mol_of_atoms": null, "density_g_per_cm3": 7.08, "volume_Å3_per_atom": 15.4, "magnetic_order": "ferromagnetic", "kind_of_order_is_decided_in_this_method": false, "net_moment_μB_per_formula_unit": 7.0, "formation_energy_with_spin_orbit_eV_per_atom": -2.969, "band_gap_with_spin_orbit_eV": 0.0, "states_at_fermi_level_with_spin_orbit_per_eV_per_atom": null, "dimensions_of_bonding": 3, "is_polar": false, "nearest_neighbours_Å": {"B–O": 1.39, "Eu–O": 2.46, "Ra–O": 2.87}, "neighbours": {"Ra": "9 O at 2.87 to 3.10 Å", "Eu": "6 O (4 at 2.46 and 2 at 2.48 Å) [EuO₆ octahedron, angles 81 to 99°]", "B": "3 O at 1.39 Å", "O1": "1 B at 1.39 Å, 1 Eu at 2.48 Å and 3 Ra (2 at 2.95 and 1 at 3.10 Å)", "O2": "1 B at 1.39 Å, 1 Eu at 2.46 Å and 3 Ra (1 at 2.87, 1 at 2.90 and 1 at 2.97 Å)"}, "shortest_distances_of_other_pairs_Å": {"Ra–B": 3.3, "Ra–Ra": 3.69, "Ra–Eu": 3.73}, "lowest_mixture_of_other_formulas": [{"formula": "Ra3(BO3)2", "space_group": "R-3c", "share_of_atoms": 0.653, "formation_energy_eV_per_atom": -2.904, "structure_is_by_analogy": true}, {"formula": "Eu5O(BO3)3", "space_group": "Cm", "share_of_atoms": 0.324, "formation_energy_eV_per_atom": -3.099, "structure_is_by_analogy": true}, {"formula": "Ra2B2O5", "space_group": "P2_1/c", "share_of_atoms": 0.016, "formation_energy_eV_per_atom": -2.891, "structure_is_by_analogy": true}, {"formula": "EuB6", "space_group": "Pm-3m", "share_of_atoms": 0.006, "formation_energy_eV_per_atom": -0.55, "structure_is_from": "the Materials Project"}], "energy_above_that_mixture_meV_per_atom": -18}, "notes_on_the_results": {"notes": ["Through its 9 O, Ra shares faces with 1 Ra and 1 Eu, edges with 4 Ra, 3 Eu and 3 B, and corners with 6 Ra and 3 B. Through its 6 O, Eu shares faces with 2 Ra, edges with 6 Ra, and corners with 6 B. Through its 3 O, B shares edges with 3 Ra, and corners with 3 Ra and 3 Eu.", "The formation energy is relative to bcc Ra, distorted bcc Eu (antiferromagnetic in r²SCAN), α-rhombohedral B and O₂ molecules.", "The relaxed crystal is itself among the listed phases, one built by analogy with a form of Ba₂CaB₂O₆.", "The magnetic order is undecided, since the lowest states are too close to rank with confidence.", "Any gap is under 0.05 eV, as the valence and conduction bands touch or nearly do. r²SCAN puts europium's filled 4f states too high, which often closes a gap, and then makes its magnetic order unreliable. In that functional the crystal's electrons nearly fill whole bands, so the real one may well be a semiconductor.", "With spin–orbit coupling it has no gap, as the valence and conduction bands, of both spins together, touch. Without it there is none, as they touch.", "No value is given for the states at the Fermi level or the Sommerfeld coefficient, since the states vary too steeply with energy there for an average to describe them."]}, "run_times": {"relaxation_and_ground_state": ["r²SCAN single point, 3 runs (11 atoms, spin-polarised): from 42 s (60 k-points) to 79 s (120 k-points, light settings) on 4 vCPUs (Intel Xeon), summing to 3.2 min.", "r²SCAN single point, 7 runs (spin-polarised): from 28 s (22 atoms, 64 k-points, light settings) to 2.2 min (22 atoms, 240 k-points) on 16 vCPUs, summing to 6.8 min.", "r²SCAN relaxation (11 atoms, 245 k-points, spin-polarised, 10 steps): 2.9 min on 16 vCPUs (Intel Xeon).", "r²SCAN single point with band energies, 3 runs (11 atoms, 480 k-points, spin-polarised): from 67 s (bands at 10 k-points) to 1.9 min (bands at 396 k-points) on 16 vCPUs (Intel Xeon), summing to 4.7 min.", "r²SCAN single point with density of states (11 atoms, 135 k-points, 1,080-point k-mesh for the density of states, spin-polarised): 38 s on 16 vCPUs (Intel Xeon).", "r²SCAN+SOC single point with density of states (11 atoms, 135 k-points, 1,080-point k-mesh for the density of states): 4.5 min on 16 vCPUs (Intel Xeon).", "r²SCAN+SOC single point with band energies (11 atoms, 135 k-points, bands at 15 k-points): 2.1 min on 16 vCPUs (Intel Xeon).", "Together these used 6.0 vCPU-hours."]}}